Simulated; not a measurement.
{"formula": "Zn2Ga8Al", "space_group": "C2/m", "property": "Bader charges", "method": {"name": "r²SCAN, with Bader's analysis of the density", "program": "our DFT code", "known_error": "In our tests on over 100 crystals, our DFT code's and VASP's mean charges of an element differed by 0.01 e in the median, and by about 0.3 e at most, in perchlorates, where our DFT code's match a calculation with all the electrons."}, "notes": ["Sites are numbered by element in the order of the structure's list, and are given only where an element's atoms differ by 0.05 e or more.", "A Bader charge is not an oxidation state: in a salt it's usually smaller, and in an alloy it also counts how the atoms share the space.", "Our own script averages the atoms' charges, and gives any maximum of the density on a bond between two like atoms of a non-metal or metalloid to those atoms.", "Electrons between the atoms, as in an electride, count as an atom's unless the density has a maximum there."], "values": {"mean_charges_e": {"Zn": -0.13, "Ga": -0.12, "Al": 1.21}, "charges_of_unlike_sites_e": {"Ga1": -0.21, "Ga2": 0.08, "Ga3": -0.17}, "mean_basin_volumes_Å3": {"Zn": 17.4, "Ga": 19.9, "Al": 10.5}}, "structure": {"cell": {"a": 10.766, "b": 8.223, "c": 4.663, "beta": 97.42}, "sites": [["Zn", "4i", 0.1266, 0, 0.5624], ["Ga", "4i", 0.2505, 0, 0.1416], ["Ga", "4i", 0.3765, 0, 0.6952], ["Ga", "8j", 0.0703, 0.2858, 0.7796], ["Al", "2a", 0, 0, 0]], "relaxed_in": "r²SCAN", "starting_structure": "a calculated one from the Alexandria database"}, "ground_state": {"method": "r²SCAN", "program": "our DFT code", "energy_above_hull_meV_per_atom": 102, "magnetic_order": "none"}, "run_times": {"this_property": ["Our DFT code, r²SCAN single point with Bader charges (11 atoms, 432 k-points): 17 s on 16 vCPUs (AMD EPYC)."]}}